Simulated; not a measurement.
{"formula": "SrCrO4", "space_group": "I4_1/a", "property": "quasiparticle band gap", "method": {"name": "G₀W₀ from r²SCAN with the DFT code's correction for the incomplete basis, without phonons or spin–orbit coupling, but for the values that name the coupling", "program": "The DFT code, with the basis correction from", "known_error": "In our tests on 28 compounds of Ti, V or Cr, G₀W₀ from r²SCAN with the basis correction and the self-energy's diagonal alone missed 9 measured band gaps by 0.3 eV on average (by 6% in the median) and by 0.9 at worst, and was too wide in 7 and too narrow in 2. It lay from 0.27 eV below to 2.61 eV above the 19 measured optical gaps, which excitons can lower, and differed from them by 32% in the median. Spin–orbit coupling was included in 24 of those tests."}, "notes": ["For the gap with spin–orbit coupling, each band edge is moved as the coupling moves it in r²SCAN.", "Excitons absorb light below this gap: by some tens of meV in a covalent semiconductor, by up to several tenths of an eV in an oxide, and by 1 to 4 eV where molecular ions or separate groups, such as NO₂⁻ or VO₄³⁻, hold them.", "Coordinates of k are in the reciprocal axes of the conventional cell."], "values": {"band_gap_eV": 4.46, "gap_type": "indirect", "valence_top_at": "near k = (0.21, 0.1, 0.01)", "conduction_bottom_at": "Γ", "least_direct_gap_eV": 4.55, "least_direct_gap_at": "Γ", "numerical_error_eV": 0.25, "quasiparticle_weight_at_valence_top": 0.74, "quasiparticle_weight_at_conduction_bottom": 0.74, "gap_between_the_same_states_in_r²SCAN_eV": 2.72, "gap_between_the_same_states_with_bare_exchange_eV": 14.1, "band_gap_with_spin_orbit_eV": 4.46, "least_direct_gap_with_spin_orbit_eV": 4.55}, "measured": ["Measured on SrCrO4 (P21/c): band gap 2.44 eV."], "structure": {"origin_choice": 2, "cell": {"a": 5.189, "c": 12.325}, "sites": [["Sr", "4a", 0, 0.25, 0.125], ["Cr", "4b", 0, 0.25, 0.625], ["O", "16f", 0.1067, 0.0101, 0.6995]], "relaxed_in": "r²SCAN", "starting_structure": "a calculated one from the Open Quantum Materials Database"}, "ground_state": {"method": "r²SCAN", "program": "dft", "energy_above_hull_meV_per_atom": 14, "band_gap_eV": 2.72, "magnetic_order": "none"}, "notes_on_the_results": {"notes": ["At their nearest, the two edges' k-points lie 0.29 Å⁻¹ apart.", "On 64 k-points, with the screening and the empty bands cut off at 100 eV, G₀W₀'s gap is an unconverged 4.89 eV between the final edge states. Extrapolating the mesh, from 27 and 64 points, changes that by 0.00 eV. The DFT code's own correction for the incomplete basis, taken from two further runs on that finer mesh, one without it and one with it and with the program's own choice of bands and screening cutoff, changes it by −0.43 eV. An edge lies between the mesh's points, where the correction is interpolated. The numerical error is about ±0.25 eV, mostly from the basis. The basis's share of that error isn't measured for this crystal, but is taken as 40% of the correction, and at least 0.25 eV.", "The compact d levels of Cr converge very slowly with the basis in GW, so where they form a band edge, the gap rests on the DFT code's correction for that basis, and may be off by a few tenths of an eV. Its accuracy isn't established for Cr, where the error may be larger.", "Spin–orbit coupling changes r²SCAN's gap by under 0.02 eV.", "As is usual, this G₀W₀ takes only the self-energy's diagonal, and linearises the quasiparticle equation. The weights Z are from the runs without the basis correction.", "The DFT code gives the quasiparticle levels and their correction for the basis, and our own scripts extrapolate them in k-points and interpolate them onto a denser mesh of k-points.", "The remaining notes are on the crystal's structure and ground state.", "The crystal lies 14 meV per atom above another structure of this formula, a measured one (COD 9014695) in space group P2_1/c."]}, "run_times": {"this_property": ["G₀W₀@r²SCAN quasiparticle energies with their ground state (12 atoms, 3×3×3 k-mesh, 425 bands, 100 eV screening cutoff): 34 s on 4 vCPUs (Intel Xeon).", "G₀W₀@r²SCAN quasiparticle energies with their ground state (12 atoms, 4×4×4 k-mesh, 425 bands, 100 eV screening cutoff): 17 s on 16 vCPUs (AMD EPYC).", "r²SCAN single point with band energies, 2 runs (12 atoms, 75 k-points): 7 s (bands at 3 k-points) and 8 s (bands at 12 k-points) on 4 vCPUs (Intel Xeon).", "G₀W₀@r²SCAN quasiparticle energies without the basis correction, with their ground state (12 atoms, 4×4×4 k-mesh, 425 bands, 100 eV screening cutoff): 46 s on 4 vCPUs (Intel Xeon).", "G₀W₀@r²SCAN quasiparticle energies with the basis correction, with their ground state (12 atoms, 4×4×4 k-mesh, 291 bands, 100 eV screening cutoff): 50 s on 4 vCPUs (Intel Xeon).", "r²SCAN+SOC single point with band energies (12 atoms, 75 k-points, with a search for the band edges over many further k-points): 9 s on 16 vCPUs (AMD EPYC).", "Together these used 17 vCPU-minutes."]}}